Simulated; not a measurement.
{"formula": "RhBO3", "space_group": "R-3c", "property": "refractive index and optical absorption", "method": {"name": "r²SCAN by independent particles, moved to HSE06's gap, without excitons, local fields, phonons or spin–orbit coupling", "program": "dft", "known_error": "In our tests on 54 crystals with direct gaps over 1.2 eV, it missed the refractive index measured below the gap by 3% on average, while Abbe numbers were about a quarter too high, and absorption near the edge was often only half the measured."}, "notes": ["If this gap lies between the filled and the empty d levels of Rh, excitations within that shell can absorb light far below it.", "The onsets share the error of HSE06's gap. In our tests on 13 compounds of Ru, Rh or Os without moments, to which it gave under 2.3 eV, HSE06's gap was always wider than the measured one, by 0.35 eV on average.", "Coordinates of k are in the reciprocal axes of the conventional cell.", "The remaining notes are on the crystal's structure and ground state.", "In our tests on compounds of Rh, Ir, Pd, Pt or Au with oxygen or a halogen, the gap in r²SCAN was typically 30 to 50% narrower than HSE06's, which may itself be too wide."], "structure": {"cell": {"a": 4.651, "c": 14.433}, "sites": [["Rh", "6b", 0, 0, 0], ["B", "6a", 0, 0, 0.25], ["O", "18e", 0.295, 0, 0.25]], "relaxed_in": "r²SCAN", "starting_structure": "a calculated one from the Materials Cloud three-dimensional crystals database, as copied in the data set Massive Atomic Diversity"}, "values": {"refractive_index_at_long_wavelengths": 2.37, "electronic_permittivity": 5.6, "refractive_index_at_589_nm": 2.49, "refractive_index_at_589_nm_by_polarisation": {"across c": 2.53, "along c": 2.42}, "birefringence_at_long_wavelengths": 0.1, "birefringence_at_589_nm": 0.107, "abbe_number": 13, "onset_of_direct_absorption_at_1_per_μm_eV": 3.24, "onset_above_band_gap_eV": 0.11, "onset_of_direct_absorption_at_10_per_μm_eV": 3.35, "direct_absorption_at_589_nm_per_μm": 0, "efficiency_of_an_ideal_solar_cell_0.5_μm_thick_by_direct_absorption_percent": 2.5}, "ground_state": {"method": "r²SCAN", "program": "dft", "energy_above_hull_meV_per_atom": 0, "magnetic_order": "none"}, "notes_on_the_results": {"notes": ["Every transition is moved up by 1.58 eV, which makes the least direct gap 3.23 eV, as in HSE06. The band gap in HSE06 is 3.14 eV, and without phonons nothing is absorbed between the two.", "The transition across r²SCAN's least direct gap, at the zone-boundary point k = (0, 0.5, 1), is forbidden or nearly so: its Kane energy 2|p|²/m is under 0.01 eV. The first transition at that point whose mean Kane energy is 1 eV or more lies 2.31 eV higher.", "Up to 10 eV, the mean ε₂, smoothed, has peaks of 5.7 at 4.7 eV, 6.8 at 7.2 eV and 4.8 at 8.9 eV.", "Sunlight (AM1.5G) offers 1.2 mA/cm² above the band gap of 3.14 eV, of which a film 500 nm thick on a mirror, with no reflection at its front, absorbs 1.0. With only the radiative loss of a perfect absorber with that gap, a film's efficiency would be 2.5%."]}, "run_times": {"this_property": ["HSE06 single point with band energies (10 atoms, 100 k-points, bands at 2 k-points): 12 s on 16 vCPUs (AMD EPYC).", "r²SCAN single point with independent-particle optics, 2 runs (10 atoms, 200 k-points): 4 s (1 k-point for the optics, 24 empty bands) and 2.0 min (34 empty bands) on 4 vCPUs.", "Together these used 12 vCPU-minutes."]}}